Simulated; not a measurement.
{"formula": "KNaMn2Cl6", "space_group": "C2/c", "property": "effective masses", "method": {"name": "r²SCAN+U+rVV10 without spin–orbit coupling or phonons, as the bare bands' conductivity masses, averaged over each edge's carriers at 300 K", "program": "The DFT code and BoltzTraP2 26.3.1"}, "notes": ["A carrier's mass is the harmonic mean over directions.", "The distance to the next band is the least at one k-point, among the states within 0.1 eV of the edge.", "The moments are held in their order, which a real crystal may have lost at 300 K. Another order, even of nearly the same energy, can halve or double a heavy mass.", "These masses can depend strongly on the U, and with the same U two codes differed by a quarter in one of our tests. Real carriers in such a crystal may hop as small polarons, which are left out.", "The remaining notes are on the crystal's structure and ground state.", "In our tests on five chlorides and bromides, the gap in r²SCAN with a U was up to 1.5 eV too narrow.", "r²SCAN+U+rVV10 can choose the wrong magnetic order, or give one to a crystal that really has none."], "caution": "Some of these results are doubtful; see the notes after them.", "structure": {"cell": {"a": 12.883, "b": 12.67, "c": 6.942, "beta": 98.13}, "sites": [["K", "4e", 0, 0.0929, 0.25], ["Na", "4e", 0, 0.7251, 0.25], ["Mn", "8f", 0.1908, 0.4129, 0.2898], ["Cl", "8f", 0.1197, 0.2722, 0.1031], ["Cl", "8f", 0.1255, 0.1023, 0.6562], ["Cl", "8f", 0.1358, 0.4269, 0.6103]], "relaxed_in": "r²SCAN+U+rVV10 (U = 1.7 eV on Mn)", "starting_structure": "a calculated one from the Alexandria database"}, "values": {"electron_mass_mₑ": 0.63, "electron_masses_by_direction_mₑ": {"at 5° from the normal to the ab plane": 0.59, "along b": 0.64, "at 5° from a": 0.67}, "electron_density_of_states_mass_mₑ": 0.6, "effective_density_of_conduction_states_at_300_K_per_cm3": 1.2e+19, "conduction_bottom_at": "Γ", "distance_to_the_next_conduction_band_of_its_spin_eV": 0.27, "hole_mass_mₑ": 18, "hole_masses_by_direction_mₑ": {"at 19° from a": 10, "along b": 26, "at 19° from the normal to the ab plane": 33}, "hole_density_of_states_mass_mₑ": 12, "effective_density_of_valence_states_at_300_K_per_cm3": 1e+21, "valence_top_at": "Γ", "distance_to_the_next_valence_band_of_its_spin_eV": 0.01}, "ground_state": {"method": "r²SCAN+U+rVV10", "program": "dft", "energy_above_hull_meV_per_atom": 87, "magnetic_order": "antiferromagnetic"}, "notes_on_the_results": {"on_the_method": {"known_error": "We have no test on magnets or on bands as narrow as its holes', whose masses depend strongly on the functional and the U, and whose real carriers often hop as small polarons."}}, "run_times": {"this_property": ["r²SCAN+U+rVV10 single point with band energies, 6 runs (20 atoms, 75 k-points, spin-polarised): from 32 s (bands at 1 k-point) to 2.2 min (bands at 320 k-points) on 16 vCPUs (Intel Xeon), summing to 8.8 min.", "BoltzTraP2, band interpolation and Boltzmann transport (20 atoms, 24 bands, 481 irreducible k-points): 8 s on 4 vCPUs (AMD EPYC).", "Together these used 2.4 vCPU-hours."]}}